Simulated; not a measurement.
{"formula": "La5MgAg4", "space_group": "P4/mmm", "property": "orbital make-up of the electronic states", "method": {"name": "r²SCAN, with Löwdin's projections of the states", "program": "our DFT code", "known_error": "In our tests on 61 crystals, our DFT code and VASP agreed within 0.05 eV on a centre and 1 point on a share nine times in ten, but another choice of orbitals often changes a share by 10 to 60% of itself, and typically moves a centre by 0.1 eV, or by 0.3 for an early metal's d and 0.7 for a metal's p."}, "notes": ["Our DFT code projects the states on free atoms' orbitals, made orthogonal by Löwdin's method, and our own script averages over energy, so counts and shares are approximate.", "A shell's centre is the mean energy of the middle 80% of its filled states, over all its element's atoms, and its marks are the means around their 10% and 90% points. Its count includes its share of the bonds, so a formally empty shell has one too.", "Energies are from the Fermi level, and states are counted down to −12 eV, or −17 for La 5d. A shell may have gaps between its marks, so its centre is a mean and needn't be a level. Weight in a distant band can pull a mark far out, and the centre too.", "Densities of states are of both spins, and are converged to about 5%, except beside narrow peaks and in dips. Those at the Fermi level are averaged over about 0.1 eV, so beside a steep edge they take in its tail.", "The rest of the states lies in shells that aren't named, such as most elements' outer s, or in no orbital, as between the atoms. Most metals' empty p shells aren't projected on, so their neighbours' counts and shares take in part of that weight.", "The d shell of La is wide enough to take in part of the neighbours' states, so its weight in the filled states and at the Fermi level can be too high.", "The f shell of La is empty in the free atom, so its count is mixed in from other states, and its weight in the filled states and at the Fermi level depends much on the projection."], "caution": "The crystal's structure or ground state is in some doubt; see the notes after the results.", "values": {"filled_shells": {"La 5d": {"electrons_per_atom": 2.4, "centre_eV": -1.51, "lower_mark_eV": -4.3, "upper_mark_eV": -0.2}, "La 4f": {"electrons_per_atom": 0.1, "centre_eV": -1.29, "lower_mark_eV": -5.0, "upper_mark_eV": -0.1}, "Ag 4d": {"electrons_per_atom": 9.7, "centre_eV": -5.03, "lower_mark_eV": -5.3, "upper_mark_eV": -4.7}}, "states_at_the_fermi_level_per_eV_per_atom": 0.83, "mean_states_per_eV_per_atom_in_ranges_from_the_fermi_level": {"−1.5 to 0 eV": 0.7, "−0.3 to 0 eV": 0.86, "0 to 0.3 eV": 1.05, "0 to 1.5 eV": 1.33}, "shares_at_the_fermi_level_percent": {"La 5d": 72, "La 4f": 7, "Ag 4d": 3, "the rest": 18}, "states_at_the_fermi_level_per_eV_per_atom_of_its_element": {"La 5d": 1.19, "La 4f": 0.11, "Ag 4d": 0.072}}, "structure": {"cell": {"a": 3.856, "c": 19.162}, "sites": [["La", "1a", 0, 0, 0], ["La", "2g", 0, 0, 0.1963], ["La", "2g", 0, 0, 0.391], ["Mg", "1d", 0.5, 0.5, 0.5], ["Ag", "2h", 0.5, 0.5, 0.0974], ["Ag", "2h", 0.5, 0.5, 0.2963]], "relaxed_in": "r²SCAN", "starting_structure": "a calculated one from the Alexandria database"}, "ground_state": {"method": "r²SCAN", "program": "our DFT code", "energy_above_hull_meV_per_atom": 15, "magnetic_order": "ferromagnetic", "kind_of_order_is_decided_in_this_method": false}, "notes_on_the_results": {"notes": ["Within 1.5 eV of the Fermi level the density of states, per eV and atom and averaged over about 0.1 eV, is highest (3.31) at the upper end of that range. Within 1.5 eV of the Fermi level it is lowest (0.23) at the lower end of that range.", "The remaining notes are on the crystal's structure and ground state.", "The magnetic order is undecided, since the lowest states are too close to rank with confidence. DFT often gives a metal weak moments that the real one lacks, so this one's may not be real."]}, "run_times": {"this_property": ["Our DFT code, r²SCAN single point with density of states (10 atoms, 243 k-points, 1,156-point k-mesh for the density of states, spin-polarised): 54 s on 16 vCPUs (AMD EPYC)."]}}